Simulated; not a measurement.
{"material": "amorphous Si₂N₂O", "defect": "Gd in place of Si", "method": "These results are calculated by density functional theory, in the hybrid HSE06 unless a key names another functional. The film is modelled by 6 periodic cells, with no surface, which were chosen from 32 for a low energy, a wide gap and few dangling bonds. First the learned potential PET-MAD-S 1.6 quenched 1 from the melt at about 60 K/ps, with springs to keep hot anions from pairing; learned NEP potentials quenched 5 from the melt at about 4 K/ps and a chosen density, with springs against gas molecules, and the learned PET-MAD-S 1.6 annealed those. r²SCAN then aged each by keeping whichever of over 100 local disturbances lowered it, and r²SCAN+rVV10 relaxed it to zero stress. Plain r²SCAN then relaxed its atoms once more. Each site is a random Si atom of a cell. The film only relaxes about the defect, and isn't melted or annealed with it, so an impurity that was there during growth may be bonded otherwise. Our plane-wave PAW DFT code relaxed each charge at fixed volume and spin, first in r²SCAN (500 eV) from distorted starts and from the neighbouring charges' structures, and then in HSE06 (450 eV) from the best of those, at the k-point (¼, ¼, ¼), with Γ too for the band edges. Spin–orbit coupling and zero-point motion are left out. Charged cells have Kumagai and Oba's correction, and vertical levels that of Gake et al., both in our own code, with the film's dielectric constants from perturbation theory in r²SCAN, at Γ in one to three of its cells.", "known_error": "In our tests, mostly on vacancies, H and main-group guests in oxides and nitrides, a site's thermodynamic level in HSE06 moved by 0.05 eV in VASP at the same structures (root mean square), by 0.2 in a cell four times as large, and by 0.2 with 60% more starts, which moved a mean of six sites by 0.1. Most hardly moved, and a few by 1 eV or more. Those starts moved HSE06's vertical levels by 0.4 eV, and formation energies in both HSE06 and r²SCAN by 0.2, apart from two sites in Si₃N₄. Where we compared them, HSE06's gaps of such cells lay from about 1.5 eV under measured ones (SiO₂ and AlN) to about 1 over (Nb₂O₅), so whether a level near an edge is in a real film's gap isn't settled.", "check_against_measurements": "We found no measured level of an identified defect in an amorphous nitride. In HSE06, eleven vertical levels in amorphous oxides were 0.9 eV from measured absorption, photoemission and detrapping energies (root mean square), which misses our bar of 0.6, though an absorption also has the attraction that these leave out. The error in a change was 1.2 eV, against 2.1 for predicting none. HSE06's thermodynamic levels in two silicate glasses failed against redox potentials in melts: under 80% of pairs were in order, and changes were worse than predicting none. A melt compensates each charge and these cells don't, and the errors follow the defect's charge, by about 1 eV for each unit.", "warnings": ["Where a relaxed state has an unpaired hole on the film's anions, its spin was only tried parallel to the 4f shell's."], "definitions": "A level is the Fermi level at which two relaxed charges are equal in energy, whatever barrier lies between them. A vertical level keeps the atoms of its first charge, and has no attraction between electron and hole. Each method's edges are its own highest filled and lowest empty levels of the same cell with nothing added. They can be tail states, and they and the film's own traps can lie on the miscoordinated atoms that a fast quench leaves. U is the level at which a charge gains an electron less that at which it loses one. It is given only at sites where every carrier is on or beside the defect, and the spin on the Gd changes in both steps with no bond between anions made or broken, so its mean needn't be the difference of the mean levels. A carrier counts as spread if under about half of it lies in a sphere of 15 atoms' volume. So small a cell can't hold a shallow, hydrogen-like state. A state with no unpaired electron is spin-restricted. Each method has its own state of each charge, which is the lowest that it found, except that one with a spread carrier has to be 0.7 eV lower to count, and one with a carrier trapped elsewhere 0.5 eV. Charges that weren't tried can be lower, as the film itself can trap further carriers. A bond is any contact within 0.45 Å of the covalent radii's sum that no third atom bridges at over 80°. Formation energies have the Fermi level at the method's own valence edge, and exchange atoms with hcp Gd and Si. They leave out what the glass itself gained, where undoing the defect shows a gain. If the Gd held all the change, its formal valence would be the charge plus 4. An atom's spin or share is that in its Voronoi cell.", "charges_tried": ["0", "−1"], "site": "1 of 6", "place_angstrom": [4.87, 0.24, 4.88], "bonds_of_the_Si_that_was_there_in_r2scan": "N at 1.75, N at 1.77, N at 1.77, N at 1.82 Å", "the_host_cells_atoms_by_number_of_bonds_in_r2scan": {"N": {"3": 44}, "O": {"2": 22}, "Si": {"4": 44}}, "structure_before_relaxing_made_from_the_r2scan_host": {"lattice_angstrom": [[11.022, -0.137, 0.061], [-0.137, 10.921, 0.035], [0.061, 0.035, 10.791]], "positions_angstrom": {"N1": [3.45, 0.89, 3.95], "N2": [7.99, 3.3, 9.17], "N3": [1.53, 9.65, 4.34], "N4": [6.12, 5.06, 7.89], "N5": [3.49, 0.44, 9.02], "N6": [10.26, 2.83, 3.14], "N7": [5.55, 7.4, 6.23], "N8": [6.37, 1.04, 4.39], "N9": [5.03, 4.61, 10.49], "N10": [3.64, 9.05, 10.58], "N11": [4.93, 0.68, 6.58], "N12": [4.88, 2.7, 8.5], "N13": [4.54, 2.79, 2.05], "N14": [6.62, 2.12, 0.44], "N15": [1.38, 8.79, 1.58], "N16": [0.16, 9.2, 6.72], "N17": [6.08, 4.74, 2.17], "N18": [4.64, 6.94, 9.14], "N19": [0.5, 1.02, 10.42], "N20": [4.67, 9.4, 4.94], "N21": [1.73, 7.89, 9.53], "N22": [10.86, 1.03, 7.78], "N23": [0.22, 6.28, 5.93], "N24": [6.95, 2.76, 6.6], "N25": [2.53, 2.38, 7.16], "N26": [7.3, 9.43, 4.46], "N27": [10.36, 9.59, 9.31], "N28": [8.84, 5.11, 7.34], "N29": [10.56, 7.89, 3.03], "N30": [3.05, 0.75, 0.91], "N31": [2.53, 7.8, 6.18], "N32": [8.3, 6.75, 2.13], "N33": [10.37, 7.36, 0.24], "N34": [9.1, 0.98, 10.05], "N35": [9.21, 7.87, 5.26], "N36": [0.75, 1.43, 5.12], "N37": [8.6, 5.72, 10.04], "N38": [2.05, 6.96, 3.7], "N39": [0.64, 3.85, 7.04], "N40": [9.26, 0.19, 4.24], "N41": [9.79, 4.44, 0.94], "N42": [3.1, 6.57, 0.95], "N43": [4.09, 9.12, 7.78], "N44": [10.11, 7.2, 8.21], "O45": [8.88, 10.09, 6.84], "O46": [9.87, 9.85, 1.2], "O47": [10.54, 3.34, 9.5], "O48": [2.37, 10.61, 6.56], "O49": [6.84, 0.93, 8.58], "O50": [6.06, 7.17, 3.55], "O51": [3.49, 4.93, 3.18], "O52": [5.25, 3.57, 4.64], "O53": [3.29, 4.76, 8.22], "O54": [2.64, 5.07, 5.75], "O55": [0.96, 5.16, 2.22], "O56": [7.74, 3.3, 3.99], "O57": [2.48, 2.73, 9.91], "O58": [1.22, 2.88, 1.32], "O59": [0.76, 0.7, 2.84], "O60": [7.61, 0.08, 2.02], "O61": [5.17, 0.2, 2.26], "O62": [9.73, 3.52, 5.61], "O63": [5.55, 10.76, 10.72], "O64": [5.86, 6.99, 0.84], "O65": [9.43, 5.41, 3.97], "O66": [7.38, 7.38, 8.23], "Si67": [5.92, 6.76, 7.84], "Si68": [9.25, 3.81, 4.11], "Si69": [10.39, 4.69, 6.56], "Si70": [5.65, 3.52, 0.91], "Si71": [5.9, 1.73, 7.52], "Si72": [6.59, 2.67, 4.93], "Si73": [6.59, 6.4, 2.18], "Si74": [6.31, 0.56, 1.16], "Si75": [4.82, 4.06, 3.15], "Si76": [1.79, 0.45, 4.12], "Si77": [10.37, 7.54, 6.53], "Si78": [-0.01, 8.1, 9.4], "Si79": [3.89, 10.71, 10.58], "Si80": [7.62, 0.06, 3.66], "Si81": [3.29, 2.1, 8.67], "Si82": [8.79, 9.6, 5.28], "Si83": [3.92, 1.23, 2.32], "Si84": [9.26, 6.14, 0.75], "Si85": [4.81, 4.37, 8.78], "Si86": [9.22, 4.12, 10.12], "Si87": [6.03, 8.3, 4.73], "Si88": [10.08, 10.69, 10.61], "Si89": [1.87, 6.44, 5.35], "Si90": [4.15, 8.36, 6.25], "Si91": [1.65, 9.28, 5.99], "Si92": [9.28, 7.0, 3.66], "Si93": [0.86, 2.12, 6.69], "Si94": [7.5, 4.04, 7.65], "Si95": [10.61, 1.26, 3.86], "Si96": [2.34, 4.12, 7.06], "Si97": [3.67, 10.72, 7.55], "Si98": [4.69, 6.29, 10.82], "Si99": [10.53, 1.73, 9.34], "Si100": [10.69, 8.48, 1.47], "Si101": [2.33, 8.04, 0.41], "Si102": [8.66, 6.42, 8.5], "Si103": [7.6, 1.76, 9.76], "Si104": [0.05, 3.86, 1.82], "Si105": [10.28, 10.24, 7.7], "Si106": [1.23, 8.39, 3.25], "Si107": [1.76, 1.75, 0.3], "Si108": [2.42, 5.86, 2.42], "Si109": [3.47, 8.23, 9.07], "Gd110": [4.87, 0.24, 4.88]}}, "gap_in_hse06_ev": 5.14, "gap_in_r2scan_ev": 4.16, "levels": [{"charges": "0/−1", "above_valence_edge_in_hse06_ev": 0.72, "below_conduction_edge_in_hse06_ev": 4.42, "above_valence_edge_in_r2scan_ev": 0.17, "notes_on_hse06": ["Here the spin changes on the atoms beside the Gd, and hardly on the Gd itself."]}], "vertical_levels": [{"from_charge": "0", "to_charge": "−1", "above_valence_edge_in_hse06_ev": 1.82, "below_conduction_edge_in_hse06_ev": 3.32}], "states_in_hse06": [{"charge": "0", "unpaired_electrons": 8, "carriers": "on or beside the defect", "lowest_of_the_charges_tried_at_fermi_levels": "below 0.72 eV", "formation_energy_in_r2scan_ev": 0.37, "bonds_of_the_added_Gd": "N at 2.20, N at 2.21, N at 2.27, O at 2.33, N at 2.42, O at 2.61, N at 3.04 Å", "atoms_with_most_spin": [{"atom": "Gd110", "spin": 6.99}, {"atom": "N8", "spin": 0.8, "from_the_added_atom_angstrom": 2.4, "bonds": "Si at 1.73, Si at 1.73, Gd at 2.42 Å"}], "other_minima": [{"uncorrected_energy_over_this_in_hse06_ev": 0.08, "unpaired_electrons": 8}, {"uncorrected_energy_over_this_in_hse06_ev": 0.36, "unpaired_electrons": 8}], "unpaired_electrons_tried_in_either_method": [8], "starts": {"HSE06": 3, "r²SCAN": 8}, "largest_force_ev_per_angstrom": 0.042, "relaxed_positions_of_atoms_that_moved_over_0.15_angstrom": {"N1": [2.98, 1.27, 3.64], "N7": [5.58, 7.26, 6.35], "N8": [6.72, 1.28, 4.33], "N11": [5.16, 0.56, 6.74], "N13": [4.39, 2.97, 1.92], "N20": [4.48, 8.81, 4.74], "N26": [7.11, 9.46, 4.61], "N36": [0.59, 1.41, 5.1], "O48": [2.6, 10.58, 6.41], "O49": [6.89, 0.96, 8.72], "O50": [6.32, 6.96, 3.67], "O51": [3.62, 5.12, 3.26], "O55": [1.07, 5.0, 2.29], "O56": [7.69, 3.81, 4.21], "O59": [0.4, 0.62, 2.8], "O60": [7.46, -0.07, 2.04], "O61": [5.1, 0.55, 2.4], "O63": [5.44, 10.77, 10.86], "O65": [9.67, 5.48, 3.9], "Si72": [6.67, 2.87, 5.01], "Si76": [1.56, 0.51, 3.95], "Si83": [3.7, 1.47, 2.19], "Si87": [6.0, 8.09, 4.8], "Si90": [4.09, 8.12, 6.23], "Si95": [10.42, 1.26, 3.89], "Si97": [3.83, 10.62, 7.55], "Gd110": [4.64, 0.09, 4.64]}}, {"charge": "−1", "unpaired_electrons": 7, "carriers": "on or beside the defect", "lowest_of_the_charges_tried_at_fermi_levels": "above 0.72 eV", "formation_energy_in_r2scan_ev": 0.54, "correction_included_in_hse06_ev": 0.04, "bonds_of_the_added_Gd": "N at 2.21, N at 2.23, N at 2.28, N at 2.33, O at 2.35, O at 2.73, N at 2.97 Å", "atoms_with_most_spin": [{"atom": "Gd110", "spin": 6.99}], "unpaired_electrons_tried_in_either_method": [7], "starts": {"HSE06": 1, "r²SCAN": 10}, "largest_force_ev_per_angstrom": 0.009, "relaxed_positions_of_atoms_that_moved_over_0.15_angstrom": {"N1": [3.01, 1.25, 3.65], "N7": [5.58, 7.26, 6.35], "N8": [6.71, 1.33, 4.23], "N11": [5.15, 0.57, 6.76], "N13": [4.43, 2.92, 1.96], "N20": [4.49, 8.84, 4.75], "N26": [7.12, 9.48, 4.6], "O48": [2.58, 10.59, 6.42], "O49": [6.91, 0.96, 8.71], "O50": [6.3, 6.97, 3.67], "O51": [3.62, 5.09, 3.23], "O55": [1.06, 5.01, 2.28], "O56": [7.7, 3.85, 4.26], "O59": [0.45, 0.63, 2.79], "O60": [7.46, -0.11, 2.03], "O61": [5.02, 0.4, 2.31], "O65": [9.69, 5.47, 3.89], "Si72": [6.68, 2.81, 4.97], "Si76": [1.59, 0.5, 3.96], "Si83": [3.71, 1.42, 2.18], "Si87": [6.01, 8.12, 4.79], "Si90": [4.1, 8.14, 6.22], "Si95": [10.43, 1.24, 3.88], "Si97": [3.81, 10.63, 7.54], "Gd110": [4.75, 0.14, 4.63]}}]}